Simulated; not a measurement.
{"formula": "Gd2Ti2O7", "space_group": "Cmc2_1", "property": "band gap", "method": {"name": "HSE06, without phonons or spin–orbit coupling", "program": "dft"}, "notes": ["The least direct gap is taken within one spin.", "HSE06's band edges were sought on its k-mesh, at points where the ground state's bands lie at or near their edges, and where its own levels pointed to a narrower gap. So a place that symmetry doesn't fix is usually taken from those bands, and is only rough.", "HSE06 with spin–orbit coupling isn't set up here for magnets.", "Coordinates of k are in the reciprocal axes of the conventional cell.", "The remaining notes are on the crystal's structure and ground state.", "r²SCAN can choose the wrong magnetic order, or give one to a crystal that really has none."], "caution": "The crystal's structure or ground state is in some doubt; see the notes after the results.", "structure": {"cell": {"a": 3.755, "b": 25.129, "c": 5.617}, "sites": [["Gd", "4a", 0, 0.0476, 0], ["Gd", "4a", 0, 0.2049, 0.4392], ["Ti", "4a", 0, 0.3374, 0.495], ["Ti", "4a", 0, 0.4346, 0.0245], ["O", "4a", 0, 0.0474, 0.5781], ["O", "4a", 0, 0.149, 0.0568], ["O", "4a", 0, 0.2776, 0.7018], ["O", "4a", 0, 0.2983, 0.2292], ["O", "4a", 0, 0.3731, 0.8814], ["O", "4a", 0, 0.4107, 0.3606], ["O", "4a", 0, 0.4814, 0.7585]], "relaxed_in": "r²SCAN", "starting_structure": "a guess, made by putting other elements into another crystal's structure, and relaxing or resizing it with learned potentials"}, "values": {"band_gap_eV": 4.79, "gap_type": "between opposite spins", "valence_top_at": "near k = (0.42, 0.75, 0.14)", "conduction_bottom_at": "near k = (0, 1, 0.17)", "least_direct_gap_eV": 5.03, "least_direct_gap_at": "Γ", "band_gap_with_spin_orbit_eV": null}, "measured": ["Measured on Gd2Ti2O7 (cubic pyrochlore, Fd-3m): band gap 3.5 eV."], "ground_state": {"method": "r²SCAN", "program": "dft", "energy_above_hull_meV_per_atom": 30, "band_gap_eV": 3.47, "magnetic_order": "ferrimagnetic", "kind_of_order_is_decided_in_this_method": false}, "notes_on_the_results": {"notes": ["The valence top is in the majority spin, and the conduction bottom in the other.", "The remaining notes are on the crystal's structure and ground state.", "The crystal lies 30 meV per atom above another structure of this formula, one from the Materials Project in space group Fd-3m.", "The magnetic order is undecided, since the lowest states are too close to rank with confidence.", "The gap depends on the order: in r²SCAN and on the same k-points, another state, with opposed spins and no net moment, has a gap that is 0.11 eV wider."], "on_the_method": {"known_error": "In our tests on 35 oxides of early transition metals to which it gave over 4 eV, HSE06's gap was always wider than the measured one, mostly an edge of absorption, by 1.0 eV on average."}}, "run_times": {"this_property": ["HSE06 single point with band energies (22 atoms, 36 k-points, bands at 6 k-points, spin-polarised): 2.3 min on 16 vCPUs (AMD EPYC)."]}}